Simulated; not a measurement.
{"formula": "CsH2Br3", "space_group": "C2/c", "property": "band gap", "method": {"name": "HSE06, without phonons or spin–orbit coupling, but for the values that name the coupling", "program": "our DFT code"}, "caution": "The crystal's structure or ground state is in some doubt; see the notes after the results.", "values": {"band_gap_eV": 5.71, "gap_type": "direct", "valence_top_at": "Γ", "conduction_bottom_at": "Γ", "least_direct_gap_eV": 5.71, "band_gap_with_spin_orbit_eV": 5.65}, "structure": {"cell": {"a": 11.903, "b": 8.458, "c": 7.707, "beta": 122.96}, "sites": [["Cs", "4e", 0, 0.2122, 0.25], ["H", "8f", 0.126, 0.3649, 0.7519], ["Br", "4e", 0, 0.7876, 0.25], ["Br", "8f", 0.2094, 0.4822, 0.7153]], "relaxed_in": "r²SCAN+rVV10", "starting_structure": "a guess, made by putting other elements into another crystal's structure, and relaxing or resizing it with learned potentials"}, "ground_state": {"method": "r²SCAN+rVV10", "program": "our DFT code", "energy_above_hull_meV_per_atom": 0, "band_gap_eV": 5.09, "magnetic_order": "none"}, "repeats": [{"of": "relaxation and ground state", "report": ["VASP relaxed CsH₂Br₃ again in r²SCAN+rVV10, from our DFT code's structure but with its own starting spins, with VASP's own PAW files and energies of the elements. Our DFT code's values are in brackets.", "It has space group C2/c, with a = 11.928 Å (11.903 Å), b = 8.468 Å (8.458 Å), c = 7.715 Å (7.707 Å), β = 122.82° (122.96°), and no atom shifted by more than 0.008 Å within the cell.", "Formation energy: −0.902 eV per atom (−0.898).", "Volume: 27.29 Å³ per atom (27.13).", "Gap in HSE06: 5.70 eV (5.71).", "Gap in r²SCAN+rVV10: 5.08 eV (5.09).", "For the gap, VASP ran HSE06 on a coarse k-mesh. Its gap is corrected by the change in our DFT code's from that mesh to the ground state's, which is under 0.01 eV."], "run_times": {"this_calculation": ["The learned potential PET-OMat, finite-difference Hessian to precondition DFT's relaxation (12 atoms): 11 s on 4 vCPUs (AMD EPYC).", "Our DFT code, HSE06 single point with band energies (12 atoms, 2×2×2 k-mesh, bands at 1 k-point): 7 s on 16 vCPUs (AMD EPYC)."]}}, {"of": "a study of the band edges with spin–orbit coupling", "report": ["VASP calculated the crystal again in r²SCAN with spin–orbit coupling, self-consistently and with no atom moved. VASP's levels were taken at the k-points of our DFT code's edges. The bands without the coupling are our DFT code's.", "Band gap with the coupling: 5.09 eV, direct, at Γ.", "Without the coupling, neither edge is a threefold level that lies clear of the other bands, so no split-off energy is given.", "The crystal has an inversion, which with time reversal keeps every level twofold, so no band's spins are split."]}], "notes_on_the_results": {"notes": ["The gap with spin–orbit coupling is HSE06's, less the 0.06 eV that the coupling takes from the gap in r²SCAN on this structure.", "The remaining notes are on the crystal's structure and ground state.", "The crystal's relaxation moved far from the starting structure."], "on_the_method": {"known_error": "In our tests on ten ionic halides to which it gave 4 to 6 eV, HSE06 was 1.1 to 2.6 eV narrower than the measured band gap."}}, "run_times": {"this_property": ["Our DFT code, HSE06 single point with band energies (12 atoms, 18 k-points, bands at 4 k-points): 9 s on 16 vCPUs (AMD EPYC).", "Our DFT code, r²SCAN single point, 2 runs (12 atoms): 6 s (36 k-points) and 13 s (5×5×5 k-mesh) on 4 vCPUs.", "Our DFT code, r²SCAN single point with band energies (12 atoms, 36 k-points, bands at 75 k-points): 6 s on 16 vCPUs (AMD EPYC).", "Our DFT code, r²SCAN single point with band energies (12 atoms, 36 k-points, bands at 5 k-points): 6 s on 4 vCPUs (Intel Xeon).", "Our DFT code, r²SCAN+SOC single point with band energies (12 atoms, 36 k-points, with a search for the band edges over many further k-points): 10 s on 16 vCPUs (AMD EPYC).", "Together these used 8.3 vCPU-minutes.", "Of these, the runs added for a study of the band edges with spin–orbit coupling (methods run: r²SCAN, r²SCAN+SOC) used 5.9 vCPU-minutes.", "A calculation may also rest on runs that weren't added for it."]}}